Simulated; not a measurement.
{"formula": "NbZnGa2", "space_group": "P4/mmm", "property": "optical response and colour of a metal", "method": {"name": "r²SCAN", "program": "dft", "known_error": "In our tests on 21 metals, its reflectance near 633 nm missed the measured one by 4 percentage points in the median, but by 19 to 28 in copper, TiN and AuAl₂, and in an earlier test by 38 in VN."}, "notes": ["The spectrum is that of independent particles, without local fields or spin–orbit coupling. The free electrons' damping isn't calculated, but taken as 0.1 eV. The transitions between bands are smeared by 0.1 eV, and their lifetimes, which would smooth peaks and dips, are left out.", "A reflectance is a flat surface's at normal incidence, and the colour is that of its mirror reflection in daylight. They and ε are means over polarisations. The film is free-standing and has that mean ε, and the sunlight is AM1.5G. The sphere is far smaller than the wavelength, and a value for a range is a mean over photon energy. The dip is the lowest clear local minimum from 390 to 750 nm, and its place is only rough.", "The lowest plasmon is taken as the first energy at which ε₁ rises through zero with an ε₂ under 2, or under 5 if that zero is sharp. The strongest peak of energy loss can lie far higher. Over 8 eV ε₁ often grazes zero, so the plasmon can be many eV wide, and another zero could have counted. Its energy hasn't been tested against measurement."], "values": {"unscreened_plasma_energy_of_free_electrons_eV": 6.06, "polarisation_of_plasmon_and_onset": "none, as they are those of the mean ε", "lowest_plasmon_eV": 15.82, "interband_onset_eV": null, "reflectance_percent": {"450 nm": 43, "550 nm": 46, "633 nm": 49, "650 nm": 49}, "permittivity_at_633_nm": {"ε1": 2.1, "ε2": 16}, "dip_in_reflectance": {"wavelength_nm": 490, "reflectance_percent": 42}, "interband_ε2": {"0.5 eV": 42, "0.75 eV": 23, "1 eV": 17, "1.25 eV": 19, "1.5 eV": 16, "2 eV": 16, "3 eV": 14, "5 eV": 17}, "colour_CIELAB": {"L*": 74, "a*": 3, "b*": 4, "C*": 5}, "sunlight_absorbed_by_an_opaque_piece_percent": 43, "daylight_through_a_10_nm_film_percent": 31, "width_of_hyperbolic_range_eV": 0.0, "absorption_of_a_small_sphere_in_water_um2_per_um3": {"400 to 700 nm": 15, "700 to 1350 nm": 7.1}, "mean_interband_ε2_from_800_to_2500_nm": 22}, "structure": {"cell": {"a": 3.985, "c": 3.862}, "sites": [["Nb", "1a", 0, 0, 0], ["Zn", "1c", 0.5, 0.5, 0], ["Ga", "2e", 0, 0.5, 0.5]], "relaxed_in": "r²SCAN", "starting_structure": "a calculated one from the Alexandria database"}, "ground_state": {"method": "r²SCAN", "program": "dft", "energy_above_hull_meV_per_atom": 95, "magnetic_order": "none"}, "notes_on_the_results": {"notes": ["The free electrons' plasma energy is 6.06 eV (6.1 across c and 6.0 along c). The mean ε₁ first rises through zero at 1.78 eV, but with an ε₂ of 15 that is too damped to count as a plasmon. The lowest zero that is sharp, or has little loss, is the plasmon at 15.82 eV.", "Up to 8 eV, the mean ε₂ of the transitions between bands has a local peak of 17 at 5.1 eV. It is already over 1 at 0.3 eV, the lowest energy that is looked at, so no onset is given. A clear window, in which it stays under 1 just above the plasmon, is looked for only where the plasmon lies under 5 eV.", "At 633 nm, by axis, ε is 4.7 + 17i across c and −3.2 + 14i along c. Depending on the polarisation, it reflects 47% across c and 53% along c, a contrast of 5 points by the unrounded values.", "The absorption of a small sphere of it in water has no strong, clear peak between 0.5 and 5 eV, but rises to 30 μm² per μm³ by 5 eV. The sphere's plasmon needs ε₁ near −3.5 and a small ε₂.", "From 1.52 eV to 2.44 eV, ε₁ is negative for one polarisation and positive for another, and that is the widest of several such stretches. But to count as hyperbolic it has to be larger in size than ε₂ in both, and no such range is 0.05 eV wide. Within that stretch it comes nearest at 1.88 eV, where ε is 4.8 + 16i across c and −4.9 + 14i along c."]}, "run_times": {"this_property": ["r²SCAN single point with independent-particle optics (4 atoms, 972 k-points, 52 bands, k·p interpolation between the k-points): 55 s on 4 vCPUs (Intel Xeon)."]}}